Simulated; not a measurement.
{"material": "amorphous SiO₂/largely crystalline HfO₂ with an oxide layer of 50% Ge and 50% La, at 3.6×10¹⁴ cations/cm²", "family": "thinner and thicker dipole layers between amorphous silica and largely crystalline hafnia", "design": {"dopant": "La", "codopant": "Ge", "share": 50, "cations": 4}, "added_cations_1e14_per_cm2": {"Ge": 1.81, "La": 1.81}, "method": "Learned potentials made this structure. NEP89 quenched the two films, and PET-MAD relaxed them, and then, with every mass set to 25 u, melted the middle of the stack at 5000 K, held it at 3200 K for 4.5 ps, cooled it to 1400 K in 9 ps and then to 100 K, and relaxed it. r²SCAN at 500 eV (PAW, Γ point, dipole correction) then relaxed it for up to 12 steps, towards 0.12 eV/Å. Atoms tagged 0 stayed where the potentials put them, and those tagged 2 moved as one body. The undoped stacks' and crystalline oxides' values were calculated beforehand in the DFT code, with the same PAW files. A threshold shift is the vacuum step of a blank, which is the same stack with a layer of HfO₂, less this stack's. The blank's layer has as many cations as this one. What HSE06 adds to the blank is taken from a blank with eight. No cell was tested for whether bonds still join the silica to the hafnia.", "check_against_measurements": "At this dose the method failed its check. With La, Al and Y, mean shifts from the blank were 0.165 V off, where predicting no shift gives 0.166, though the three came out in the measured order. From the stack with no layer, which wasn't the check's zero, they were 0.05 V off. The measured values were interpolated or scaled from other doses, and the other elements and quantities are unchecked at this one. No measured shift was compared for Ge. Measured with La alone, in other stacks: −55 mV for each 10¹⁴/cm² (Suarez-Segovia et al., IEEE Electron Device Letters), and −0.35 V from a cap of unknown dose (Sato et al., VLSI Symposium 2008).", "limits": "There is no silicon channel, gate metal or fixed charge, and the layer was put at the interface by hand. The potentials have no explicit long-range electrostatics. PET-MAD's energies favour large dipoles more than r²SCAN's do, so it probably exaggerates differences between layers. The slab's free faces can set its gap. The melt's height is fixed by an assumed volume for each oxide, which the added thickness mostly repeats.", "note": "This is one small glass. Its step scatters from glass to glass by 0.6 to 1.2 V, depending on the layer, so only the mean of many is a prediction. A state's shares are as the DFT code divides it among the atoms, and another division would give other shares.", "zero_of_the_shifts": "The blank only adds HfO₂ to HfO₂, which should shift nothing, yet its vacuum step lies 0.21 ± 0.05 V from that of the stack with no layer, for an unknown cause. So the zero of these shifts is unsure by about that much, and those from the blank were mostly more negative than the measured ones.", "threshold_shift_of_all_cells_V": {"mean": -0.225, "standard_error": 0.069, "cells": 127, "mean_from_the_stack_with_no_layer": -0.007}, "r2SCAN": {"vacuum_step_hafnia_less_silica_eV": -1.853, "slab_gap_eV": 3.945, "highest_filled_state_shares": {"O": 0.96, "Si": 0.02, "Hf": 0.01, "Ge": 0.02, "La": 0.0}, "lowest_empty_state_shares": {"O": 0.44, "Si": 0.01, "Hf": 0.54, "Ge": 0.0, "La": 0.01}, "threshold_shift_V": 0.602, "largest_force_left_eV_per_angstrom": 0.111, "dopants": {"Ge": {"effective_coordination_number": 4.26, "oxygen_bond_angstrom": 1.79, "share_of_its_oxygens_on_Si": 0.38, "share_of_its_oxygens_on_Hf": 0.5}, "La": {"effective_coordination_number": 5.13, "oxygen_bond_angstrom": 2.399, "share_of_its_oxygens_on_Si": 0.2, "share_of_its_oxygens_on_Hf": 0.8}}, "Si_O_Si_bridges": 44, "oxygens_on_one_Si": 8, "O_O_bonds": 0}, "structure_from_the_learned_potentials": {"cell_angstrom": [10.5, 10.5, 28.0], "elements": "O O Si O O O O O O Si Si Si Si O O Si O Si O O O Si Si O O Si O O Si O O O O Si O Si Si O O Si O O O O O O O O Si O O O Si O O O O Si Si Si Si O Si Si O O O O O Si O O Hf O O Hf O Hf Hf O O O Hf Hf O O Hf O Hf O Hf O O O Hf O Hf O O O O O Hf O O O O O O O O O O O O O O O O Hf O O Hf Hf O O O Hf O O Hf Hf O O O Hf O O Hf Hf O Hf Hf Hf O O O Ge O La La O Ge O O", "tags": "11001001010010001110111011101010100111100110100101100101011000010011101021212121212121112222221211111221222211121111211111121122221122221221212211111111111", "positions_angstrom": [[0.962, 0.771, 12.859], [4.321, 8.749, 9.878], [0.344, 5.976, 6.208], [9.718, 9.804, 5.396], [2.08, 3.642, 14.008], [4.152, 6.838, 7.894], [7.251, 0.693, 5.28], [7.764, 6.638, 11.453], [0.529, 8.757, 7.515], [6.869, 0.195, 11.415], [0.458, 9.596, 8.887], [3.5, 6.407, 6.467], [4.326, 3.268, 12.096], [6.832, 5.11, 6.758], [0.654, 3.058, 7.939], [5.507, 4.121, 6.626], [6.813, 0.025, 9.785], [9.433, 9.571, 11.227], [7.806, 5.728, 9.047], [6.113, 8.684, 7.9], [2.96, 2.134, 8.777], [4.062, 3.255, 9.223], [7.109, 5.564, 10.486], [4.323, 5.068, 6.011], [10.464, 8.889, 12.319], [2.911, 8.527, 10.667], [6.492, 9.865, 14.696], [5.189, 3.599, 8.134], [1.337, 2.031, 8.967], [5.562, 2.706, 5.754], [5.004, 3.262, 13.637], [8.28, 10.356, 7.484], [7.312, 1.67, 11.976], [6.818, 10.139, 8.167], [4.544, 0.043, 5.364], [1.305, 9.659, 12.95], [5.142, 9.988, 13.798], [6.541, 6.506, 14.563], [9.665, 9.027, 9.723], [5.759, 1.071, 5.917], [3.595, 9.379, 7.515], [3.271, 4.654, 9.512], [4.861, 2.858, 10.604], [9.48, 6.137, 7.137], [4.44, 8.56, 14.298], [8.721, 3.647, 7.488], [3.735, 7.748, 5.505], [1.728, 9.122, 9.761], [0.486, 8.895, 5.881], [1.082, 2.329, 10.547], [7.749, 4.105, 13.493], [1.92, 6.02, 6.685], [4.563, 8.34, 8.319], [9.665, 2.856, 12.297], [1.916, 9.595, 5.436], [5.507, 10.305, 12.247], [0.292, 7.362, 5.311], [3.904, 5.642, 10.647], [8.029, 3.141, 12.21], [8.717, 0.44, 6.012], [3.476, 9.358, 5.886], [0.119, 4.393, 5.729], [10.071, 3.192, 6.723], [0.179, 1.717, 11.747], [9.642, 1.796, 6.011], [0.574, 0.648, 8.511], [2.927, 6.917, 10.844], [2.642, 9.263, 12.091], [3.83, 4.808, 12.024], [8.234, 5.179, 7.625], [3.372, 2.49, 15.899], [5.866, 0.78, 7.514], [6.692, 5.896, 21.193], [7.508, 4.034, 10.947], [4.943, 7.01, 20.902], [6.605, 4.498, 15.226], [6.691, 4.523, 22.665], [5.07, 4.69, 18.494], [1.445, 3.233, 22.293], [6.661, 5.874, 19.092], [3.194, 4.524, 22.664], [5.234, 5.003, 16.593], [8.444, 8.483, 22.289], [3.148, 9.262, 15.686], [1.446, 9.738, 20.706], [1.982, 8.317, 17.121], [8.372, 4.847, 18.439], [7.009, 3.396, 18.496], [3.192, 5.896, 21.19], [3.193, 9.773, 22.665], [10.193, 0.65, 21.189], [10.193, 4.526, 22.666], [3.194, 2.083, 22.72], [6.694, 7.333, 22.718], [1.297, 9.586, 18.534], [1.445, 4.487, 20.709], [6.526, 8.137, 15.702], [6.707, 2.581, 15.724], [10.215, 5.874, 18.972], [3.218, 10.468, 19.004], [4.92, 0.398, 17.098], [8.442, 4.488, 20.71], [8.444, 3.232, 22.292], [8.543, 8.004, 15.464], [10.193, 2.084, 22.717], [3.192, 7.332, 22.715], [4.943, 1.761, 20.902], [10.193, 7.336, 22.717], [5.494, 5.872, 10.348], [10.304, 0.491, 19.063], [3.923, 0.448, 14.432], [8.442, 9.737, 20.705], [10.478, 2.786, 15.622], [6.644, 0.358, 19.099], [1.309, 5.07, 16.62], [8.149, 5.168, 16.498], [8.443, 7.012, 20.901], [1.686, 2.673, 18.257], [10.498, 5.595, 14.433], [3.232, 1.625, 17.588], [3.172, 5.427, 18.992], [9.741, 0.634, 11.011], [10.363, 1.862, 17.331], [6.693, 0.647, 21.192], [4.628, 8.35, 16.905], [4.672, 2.717, 18.345], [10.192, 9.776, 22.658], [1.444, 8.483, 22.289], [4.943, 9.734, 20.708], [1.445, 1.764, 20.902], [6.521, 1.816, 17.437], [1.308, 4.606, 18.567], [4.944, 4.485, 20.707], [6.694, 2.083, 22.718], [6.694, 9.774, 22.664], [4.944, 8.48, 22.291], [1.541, 0.389, 16.958], [8.443, 1.764, 20.901], [3.193, 0.647, 21.193], [8.479, 9.83, 18.564], [1.443, 7.013, 20.9], [5.159, 9.49, 18.492], [10.192, 5.898, 21.193], [4.944, 3.232, 22.291], [8.481, 0.91, 17.285], [3.268, 2.078, 12.43], [10.019, 8.605, 18.215], [0.857, 4.208, 15.077], [7.95, 9.519, 11.855], [8.644, 6.611, 13.419], [10.449, 7.138, 16.384], [9.862, 3.442, 18.361], [3.413, 2.386, 14.19], [6.992, 8.695, 17.776], [1.535, 9.104, 14.457]]}, "structure_after_r2SCAN": {"cell_angstrom": [10.5, 10.5, 28.0], "elements": "O O Si O O O O O O Si Si Si Si O O Si O Si O O O Si Si O O Si O O Si O O O O Si O Si Si O O Si O O O O O O O O Si O O O Si O O O O Si Si Si Si O Si Si O O O O O Si O O Hf O O Hf O Hf Hf O O O Hf Hf O O Hf O Hf O Hf O O O Hf O Hf O O O O O Hf O O O O O O O O O O O O O O O O Hf O O Hf Hf O O O Hf O O Hf Hf O O O Hf O O Hf Hf O Hf Hf Hf O O O Ge O La La O Ge O O", "tags": "11001001010010001110111011101010100111100110100101100101011000010011101021212121212121112222221211111221222211121111211111121122221122221221212211111111111", "positions_angstrom": [[0.948, 0.722, 12.832], [4.314, 8.715, 9.882], [0.344, 5.976, 6.208], [9.718, 9.804, 5.396], [2.083, 3.453, 13.984], [4.152, 6.838, 7.894], [7.251, 0.693, 5.28], [7.713, 6.605, 11.465], [0.529, 8.757, 7.515], [6.831, 0.133, 11.415], [0.458, 9.596, 8.887], [3.5, 6.407, 6.467], [4.317, 3.184, 12.099], [6.832, 5.11, 6.758], [0.654, 3.058, 7.939], [5.507, 4.121, 6.626], [6.787, 0.008, 9.783], [9.408, 9.536, 11.19], [7.804, 5.697, 9.059], [6.113, 8.684, 7.9], [2.964, 2.105, 8.754], [4.063, 3.225, 9.215], [7.077, 5.529, 10.484], [4.323, 5.068, 6.011], [10.445, 8.847, 12.266], [2.9, 8.482, 10.658], [6.463, 9.659, 14.679], [5.189, 3.599, 8.134], [1.344, 2.025, 8.957], [5.562, 2.706, 5.754], [4.994, 3.152, 13.651], [8.28, 10.356, 7.484], [7.261, 1.612, 11.981], [6.818, 10.139, 8.167], [4.544, 0.043, 5.364], [1.277, 9.609, 12.909], [5.106, 9.816, 13.788], [6.56, 6.301, 14.582], [9.651, 9.002, 9.687], [5.759, 1.071, 5.917], [3.595, 9.379, 7.515], [3.248, 4.605, 9.525], [4.857, 2.817, 10.595], [9.48, 6.137, 7.137], [4.38, 8.389, 14.241], [8.721, 3.647, 7.488], [3.735, 7.748, 5.505], [1.719, 9.093, 9.76], [0.486, 8.895, 5.881], [1.086, 2.306, 10.54], [7.743, 3.983, 13.502], [1.92, 6.02, 6.685], [4.563, 8.34, 8.319], [9.639, 2.802, 12.254], [1.916, 9.595, 5.436], [5.488, 10.202, 12.255], [0.292, 7.362, 5.311], [3.883, 5.584, 10.666], [8.005, 3.064, 12.186], [8.717, 0.44, 6.012], [3.476, 9.358, 5.886], [0.119, 4.393, 5.729], [10.071, 3.192, 6.723], [0.172, 1.672, 11.72], [9.642, 1.796, 6.011], [0.574, 0.648, 8.511], [2.915, 6.87, 10.85], [2.63, 9.215, 12.082], [3.823, 4.728, 12.038], [8.234, 5.179, 7.625], [3.373, 2.315, 15.896], [5.866, 0.78, 7.514], [6.769, 5.573, 21.195], [7.478, 4.002, 10.961], [5.02, 6.686, 20.904], [6.63, 4.308, 15.245], [6.768, 4.2, 22.667], [5.134, 4.42, 18.503], [1.522, 2.909, 22.295], [6.741, 5.58, 19.105], [3.271, 4.2, 22.666], [5.263, 4.78, 16.618], [8.52, 8.159, 22.291], [3.059, 9.02, 15.634], [1.523, 9.414, 20.708], [1.942, 8.014, 17.062], [8.436, 4.519, 18.471], [7.073, 3.092, 18.534], [3.269, 5.573, 21.193], [3.27, 9.45, 22.667], [10.27, 0.326, 21.191], [10.27, 4.202, 22.668], [3.27, 1.759, 22.722], [6.77, 7.009, 22.72], [1.367, 9.281, 18.511], [1.522, 4.164, 20.711], [6.538, 7.942, 15.69], [6.756, 2.383, 15.732], [10.283, 5.554, 18.979], [3.285, 10.18, 18.986], [5.028, 0.181, 17.092], [8.518, 4.164, 20.712], [8.52, 2.909, 22.295], [8.555, 7.796, 15.432], [10.27, 1.761, 22.719], [3.269, 7.009, 22.718], [5.02, 1.438, 20.905], [10.27, 7.012, 22.719], [5.466, 5.821, 10.348], [10.389, 0.195, 19.043], [3.906, 0.284, 14.444], [8.518, 9.414, 20.707], [10.53, 2.528, 15.614], [6.724, 0.081, 19.106], [1.34, 4.781, 16.636], [8.209, 4.949, 16.548], [8.52, 6.689, 20.904], [1.76, 2.357, 18.264], [10.471, 5.358, 14.472], [3.327, 1.363, 17.54], [3.237, 5.136, 19.01], [9.735, 0.596, 10.976], [10.456, 1.565, 17.298], [6.77, 0.323, 21.194], [4.634, 8.155, 16.888], [4.74, 2.46, 18.32], [10.269, 9.452, 22.661], [1.521, 8.159, 22.291], [5.02, 9.411, 20.71], [1.522, 1.441, 20.904], [6.614, 1.55, 17.411], [1.384, 4.285, 18.568], [5.021, 4.162, 20.709], [6.771, 1.759, 22.721], [6.771, 9.45, 22.666], [5.02, 8.157, 22.293], [1.658, 0.081, 16.918], [8.52, 1.44, 20.903], [3.27, 0.324, 21.195], [8.539, 9.572, 18.562], [1.52, 6.689, 20.902], [5.208, 9.243, 18.465], [10.269, 5.574, 21.195], [5.021, 2.908, 22.293], [8.563, 0.637, 17.267], [3.307, 1.945, 12.403], [10.06, 8.315, 18.274], [0.868, 3.978, 15.073], [7.936, 9.484, 11.831], [8.663, 6.451, 13.392], [10.346, 6.781, 16.489], [9.936, 3.127, 18.339], [3.429, 2.212, 14.175], [7.049, 8.456, 17.737], [1.481, 9.032, 14.406]]}, "run_times": ["melt and quench of 2 cells with the learned potential PET-MAD, 64 runs (155 atoms): 2,180 to 5,433 s each on 4 vCPUs (AMD EPYC, Intel Xeon).", "r²SCAN relaxation, 128 runs (155 atoms): 104 to 811 s each on 16 vCPUs (AMD EPYC, Intel Xeon).", "HSE06 single point, 4 runs (155 atoms): 494 to 588 s each on 16 vCPUs (AMD EPYC)."]}